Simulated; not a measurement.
{"formula": "KLi2CeBr6", "space_group": "R3", "property": "magnetic ordering temperature, exchange couplings and magnons", "method": {"name": "r²SCAN+U (U = 1 eV on Ce) fit to collinear orders' energies, with a classical Monte Carlo", "program": "The DFT code and UppASD 6.0.2", "known_error": "Our tests had too few crystals with such spins to give its error."}, "notes": ["These values belong to the calculated collinear order, which may well not be the real one, and another order would have others.", "The couplings are from the energies of collinear orders, with the relaxed crystal held. 10 runs were made, in cells of up to 40 atoms. The k-meshes have 12 to 25 points.", "The remaining notes are on the crystal's structure and ground state.", "In our tests on UO₂, CeO₂ and CeF₃, the gap in r²SCAN+U was about 1 to 3 eV too narrow (against the measured gaps in Chen and Kaltsoyannis, J. Phys. Chem. C 126, 11426, 2022; Lukens et al., Chemical Science, 2023; and Itoh et al., Journal of Luminescence, 2009).", "r²SCAN+U can choose the wrong magnetic order, or give one to a crystal that really has none."], "caution": "Some of these results are doubtful; see the notes after them.", "values": {"curie_temperature_K": null}, "structure": {"cell": {"a": 7.338, "c": 19.649}, "sites": [["K", "3a", 0, 0, 0], ["Li", "3a", 0, 0, 0.2108], ["Li", "3a", 0, 0, 0.7172], ["Ce", "3a", 0, 0, 0.5184], ["Br", "9b", 0.0003, 0.3628, 0.4548], ["Br", "9b", 0.0827, 0.7437, 0.2848]], "relaxed_in": "r²SCAN+U (U = 1 eV on Ce)", "starting_structure": "a calculated one from the Alexandria database"}, "ground_state": {"method": "r²SCAN+U", "program": "dft", "energy_above_hull_meV_per_atom": 45, "magnetic_order": "ferromagnetic", "kind_of_order_is_decided_in_this_method": false}, "notes_on_the_results": {"notes": ["Because of the f moments of Ce, none of the figures below is given as a value.", "They are fitted to E = −Σ J e·e over pairs of unit vectors, so a positive J favours parallel spins. There are 2 couplings, out to 7.8 Å, which take in those of longer bonds. The fit misses the energies by 0.00 meV per spin, where those energies span 0.02 meV per spin. The spins are Ce 1.0 μB, by the orders' net moments. Spin–orbit coupling is left out, and the functional describes the f moments of Ce badly, so what follows may be far from the truth.", "No coupling reaches 0.01 meV, so its spins are as good as free, and there are no values.", "The remaining notes are on the crystal's structure and ground state.", "The magnetic order is undecided, since the lowest states are too close to rank with confidence. The spins lie 7.3 Å or more apart and hardly couple, so they would be paramagnetic at all but the lowest temperatures."]}, "run_times": {"this_property": ["r²SCAN+U single point, 8 runs (spin-polarised): from 34 s (20 atoms, 18 k-points) to 3.1 min (40 atoms, 12 k-points) on 16 vCPUs (Intel Xeon), summing to 13 min.", "r²SCAN+U single point, 2 runs (20 atoms, 25 k-points, spin-polarised): 77 s to 1.8 min each on 4 vCPUs (Intel Xeon).", "Together these used 3.6 vCPU-hours."]}}